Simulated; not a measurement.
{"formula": "Ru3(CO)6Cl6·8H2O", "space_group": "P-1", "property": "spin–orbit splittings at the band edges", "method": {"name": "r²SCAN with spin–orbit coupling", "program": "dft", "known_error": "In our tests on 11 semiconductors with no atom heavier than tellurium, r²SCAN's split-off energies were typically 5% under the measured ones (in Carrier and Wei, arXiv:cond-mat/0403409), while its gaps are usually too narrow, and its spin splittings have had only one test against measurement (Sakano et al., arXiv:1205.3005)."}, "notes": ["The bands, and so the gap, were made self-consistent with spin–orbit coupling, with no atom moved.", "The crystal has an inversion, which with time reversal keeps every level twofold, so no band's spins are split.", "Coordinates of k are in the reciprocal axes of the conventional cell."], "caution": "The crystal's structure or ground state is in some doubt; see the notes after the results.", "values": {"r²SCAN_gap_without_the_coupling_eV": 0.95, "r²SCAN_gap_with_the_coupling_eV": 0.92, "valence_top_at": "zone-boundary point k = (0.5, −0.5, 0)", "conduction_bottom_at": "near k = (−0.08, 0.33, 0.33)", "valence_spin_splitting_meV": 0, "valence_spin_splitting_coefficient_α_eV_Å": 0, "conduction_spin_splitting_meV": 0, "conduction_spin_splitting_coefficient_α_eV_Å": 0}, "structure": {"cell": {"a": 6.123, "b": 6.997, "c": 14.688, "alpha": 89.56, "beta": 99.67, "gamma": 116.13}, "sites": [["Ru", "1a", 0, 0, 0], ["Ru", "2i", 0.2504, 0.3793, 0.6727], ["H", "2i", 0.057, 0.031, 0.1812], ["H", "2i", 0.0946, 0.499, 0.1227], ["H", "2i", 0.2772, 0.3492, 0.9236], ["H", "2i", 0.2295, 0.7467, 0.0172], ["H", "2i", 0.2923, 0.4041, 0.0274], ["H", "2i", 0.3298, 0.8946, 0.9351], ["H", "2i", 0.322, 0.164, 0.1608], ["H", "2i", 0.3727, 0.6594, 0.1471], ["C", "2i", 0.097, 0.7888, 0.3406], ["C", "2i", 0.2153, 0.5955, 0.6046], ["C", "2i", 0.2655, 0.24, 0.5669], ["O", "2i", 0.1703, 0.0326, 0.1413], ["O", "2i", 0.1915, 0.7235, 0.5617], ["O", "2i", 0.2405, 0.5766, 0.0952], ["O", "2i", 0.1933, 0.8319, 0.9678], ["O", "2i", 0.2938, 0.2962, 0.9849], ["O", "2i", 0.3032, 0.8978, 0.3509], ["O", "2i", 0.2825, 0.1592, 0.5034], ["Cl", "2i", 0.2721, 0.567, 0.8155], ["Cl", "2i", 0.2959, 0.1019, 0.766], ["Cl", "2i", 0.3039, 0.4199, 0.3078]], "relaxed_in": "r²SCAN+rVV10", "starting_structure": "a measured one from the Crystallography Open Database"}, "ground_state": {"method": "r²SCAN+rVV10", "program": "dft", "energy_above_hull_meV_per_atom": 42, "magnetic_order": "none"}, "notes_on_the_results": {"notes": ["Without the coupling, neither edge is a threefold level that lies clear of the other bands, so no split-off energy is given.", "The remaining notes are on the crystal's structure and ground state.", "Its volume ends 6% smaller than in the measured structure from which it began. The calculation leaves out thermal and zero-point expansion.", "In our tests on crystals of molecules, so narrow a gap in r²SCAN+rVV10 was typically 25 to 40% narrower than HSE06's."]}, "run_times": {"this_property": ["r²SCAN single point, 2 runs (45 atoms): 5 s (24 k-points) and 43 s (72 k-points) on 16 vCPUs.", "r²SCAN single point with band energies, 2 runs (45 atoms, 50 k-points): 39 s (bands at 159 k-points) and 41 s (bands at 52 k-points) on 16 vCPUs (Intel Xeon).", "r²SCAN+SOC single point with band energies (45 atoms, 32 k-points, with a search for the band edges over many further k-points): 37 s on 16 vCPUs (Intel Xeon).", "Together these used 44 vCPU-minutes."]}}